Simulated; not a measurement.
{"series": "on several surfaces: [Cu(iPr-amd)]₂ binds at X–H and loses iPr-amd as HiPr-amd", "what_changes": "the surface", "about": "These values are gathered from the members' own records, and the series may have further members that aren't given here. A pair of members is compared in the methods that have both. The methods disagree on it if two put it in opposite orders, each by more than any stated margin, and it's otherwise too close to tell if one is within that margin. Signs are counted likewise. A percentage is null where the mean size is within the margin. Agreement between methods doesn't show that they're right.", "quantities": [{"quantity": "the barrier from the lowest earlier minimum on the surface to the saddle, in eV", "methods_and_checks": [{"for": ["α-cristobalite SiO₂(101) with 4.9 single silanols per nm²"], "about": "Plane-wave PAW DFT on slabs in VASP 6.6.1, with no zero-point terms. A learned potential proposed the structures, r²SCAN+rVV10 converged them, and any other method is a single point on those. This sort of step missed our check against measurements. Against 4 measured apparent activation energies, of silanes with silica's OH and of water with Al–CH₃, with zero-point terms added, r²SCAN+rVV10 was off by 0.27 eV on average (31% of their mean size), and too low in 2. On the same structures the error was 0.26 eV (30%) in HSE06-D3(BJ), 0.28 eV (33%) in rev-vdW-DF2, 0.48 eV (56%) in RPBE. Of 5 differences over 0.3 eV between those cases, r²SCAN+rVV10 had the right sign in 3, and was off by 0.45 eV (55%) on average. One reference was measured in supercritical CO₂, and one is our slope through two measured rates. No barrier of a metal precursor, or on a nitride, was checked. As a rough test of energies, one molecule's ligand exchanges in r²SCAN+rVV10 released this share of a whole cycle's measured heat, which includes the film's condensation: 72% for Al₂O₃. These checks, and any counts of repeated searches, are from calculations in our DFT code, another code. On our DFT code's structures for 81 cases, VASP's barriers and energies differed from that code's by a mean 0.016 eV in r²SCAN+rVV10 (1.4% of their mean size), by 0.009 eV or less in HSE06-D3(BJ) and RPBE (under 1%), and by 0.031 eV in rev-vdW-DF2 (3%). In the 38 quickest of 64 cases that were repeated whole, r²SCAN+rVV10's values differed by a median 0.013 eV (1%). But three of those searches ended with another path or site, and had values up to fourfold, or 1.5 eV, apart. RPBE has no dispersion term, so can put a state that dispersion binds, as it does a large adsorbed molecule, far too high. The methods' agreement is therefore also counted without it. A value “on a cluster” is a hybrid's on the slab, corrected to the named method on a cluster that is cut from it, and so isn't independent of that hybrid's."}, {"for": ["β-Si₃N₄(0001) with 6.0 NH₂ and 6.0 NH per nm²"], "about": "Plane-wave PAW DFT on slabs in VASP 6.6.1, with no zero-point terms. A learned potential proposed the structures, r²SCAN+rVV10 converged them, and any other method is a single point on those. This sort of step missed our check against measurements. Against 4 measured apparent activation energies, of silanes with silica's OH and of water with Al–CH₃, with zero-point terms added, r²SCAN+rVV10 was off by 0.27 eV on average (31% of their mean size), and too low in 2. On the same structures the error was 0.26 eV (30%) in HSE06-D3(BJ), 0.28 eV (33%) in rev-vdW-DF2, 0.48 eV (56%) in RPBE. Of 5 differences over 0.3 eV between those cases, r²SCAN+rVV10 had the right sign in 3, and was off by 0.45 eV (55%) on average. One reference was measured in supercritical CO₂, and one is our slope through two measured rates. No barrier of a metal precursor, or on a nitride, was checked. As a rough test of energies, one molecule's ligand exchanges in r²SCAN+rVV10 released this share of a whole cycle's measured heat, which includes the film's condensation: 72% for Al₂O₃. These checks, and any counts of repeated searches, are from calculations in our DFT code, another code. On our DFT code's structures for 81 cases, VASP's barriers and energies differed from that code's by a mean 0.016 eV in r²SCAN+rVV10 (1.4% of their mean size), by 0.009 eV or less in HSE06-D3(BJ) and RPBE (under 1%), and by 0.031 eV in rev-vdW-DF2 (3%). In the 38 quickest of 64 cases that were repeated whole, r²SCAN+rVV10's values differed by a median 0.013 eV (1%). But three of those searches ended with another path or site, and had values up to fourfold, or 1.5 eV, apart. RPBE has no dispersion term, so can put a state that dispersion binds, as it does a large adsorbed molecule, far too high. The methods' agreement is therefore also counted without it."}], "members": [{"member": "α-cristobalite SiO₂(101) with 4.9 single silanols per nm²", "r²SCAN+rVV10": 0.48, "HSE06-D3(BJ)": 0.55, "rev-vdW-DF2": 0.45, "RPBE": 0.76}, {"member": "β-Si₃N₄(0001) with 6.0 NH₂ and 6.0 NH per nm²", "note": "Its own record lists a doubt.", "r²SCAN+rVV10": 0.89, "HSE06-D3(BJ)": 0.87, "rev-vdW-DF2": 0.92, "RPBE": 1.49}], "agreement": {"margin": 0.03, "all methods but RPBE": {"on_each_member's_sign": {"agree": 2, "disagree": 0}, "on_each_pair's_order": {"agree": 1, "disagree": 0}}, "all methods": {"on_each_member's_sign": {"agree": 2, "disagree": 0}, "on_each_pair's_order": {"agree": 1, "disagree": 0}}, "HSE06-D3(BJ) against r²SCAN+rVV10": {"on_each_member's_sign": {"agree": 2, "disagree": 0}, "on_each_pair's_order": {"agree": 1, "disagree": 0}, "mean_difference": 0.025, "mean_absolute_difference_as_percent_of_the_mean_size": 6.6, "mean_absolute_difference_in_changes_between_members_as_percent_of_their_mean_size": 22.0}, "rev-vdW-DF2 against r²SCAN+rVV10": {"on_each_member's_sign": {"agree": 2, "disagree": 0}, "on_each_pair's_order": {"agree": 1, "disagree": 0}, "mean_difference": 0.0, "mean_absolute_difference_as_percent_of_the_mean_size": 4.4, "mean_absolute_difference_in_changes_between_members_as_percent_of_their_mean_size": 14.6}, "RPBE against r²SCAN+rVV10": {"on_each_member's_sign": {"agree": 2, "disagree": 0}, "on_each_pair's_order": {"agree": 1, "disagree": 0}, "mean_difference": 0.44, "mean_absolute_difference_as_percent_of_the_mean_size": 64.2, "mean_absolute_difference_in_changes_between_members_as_percent_of_their_mean_size": 78.0}}}, {"quantity": "the largest rise on the whole way from the reactants to the products, any desorption included, in eV", "methods_and_checks": [{"for": ["α-cristobalite SiO₂(101) with 4.9 single silanols per nm²"], "about": "Plane-wave PAW DFT on slabs in VASP 6.6.1, with no zero-point terms. A learned potential proposed the structures, r²SCAN+rVV10 converged them, and any other method is a single point on those. This sort of step missed our check against measurements. Against 4 measured apparent activation energies, of silanes with silica's OH and of water with Al–CH₃, with zero-point terms added, r²SCAN+rVV10 was off by 0.27 eV on average (31% of their mean size), and too low in 2. On the same structures the error was 0.26 eV (30%) in HSE06-D3(BJ), 0.28 eV (33%) in rev-vdW-DF2, 0.48 eV (56%) in RPBE. Of 5 differences over 0.3 eV between those cases, r²SCAN+rVV10 had the right sign in 3, and was off by 0.45 eV (55%) on average. One reference was measured in supercritical CO₂, and one is our slope through two measured rates. No barrier of a metal precursor, or on a nitride, was checked. As a rough test of energies, one molecule's ligand exchanges in r²SCAN+rVV10 released this share of a whole cycle's measured heat, which includes the film's condensation: 72% for Al₂O₃. These checks, and any counts of repeated searches, are from calculations in our DFT code, another code. On our DFT code's structures for 81 cases, VASP's barriers and energies differed from that code's by a mean 0.016 eV in r²SCAN+rVV10 (1.4% of their mean size), by 0.009 eV or less in HSE06-D3(BJ) and RPBE (under 1%), and by 0.031 eV in rev-vdW-DF2 (3%). In the 38 quickest of 64 cases that were repeated whole, r²SCAN+rVV10's values differed by a median 0.013 eV (1%). But three of those searches ended with another path or site, and had values up to fourfold, or 1.5 eV, apart. RPBE has no dispersion term, so can put a state that dispersion binds, as it does a large adsorbed molecule, far too high. The methods' agreement is therefore also counted without it. A value “on a cluster” is a hybrid's on the slab, corrected to the named method on a cluster that is cut from it, and so isn't independent of that hybrid's."}, {"for": ["β-Si₃N₄(0001) with 6.0 NH₂ and 6.0 NH per nm²"], "about": "Plane-wave PAW DFT on slabs in VASP 6.6.1, with no zero-point terms. A learned potential proposed the structures, r²SCAN+rVV10 converged them, and any other method is a single point on those. This sort of step missed our check against measurements. Against 4 measured apparent activation energies, of silanes with silica's OH and of water with Al–CH₃, with zero-point terms added, r²SCAN+rVV10 was off by 0.27 eV on average (31% of their mean size), and too low in 2. On the same structures the error was 0.26 eV (30%) in HSE06-D3(BJ), 0.28 eV (33%) in rev-vdW-DF2, 0.48 eV (56%) in RPBE. Of 5 differences over 0.3 eV between those cases, r²SCAN+rVV10 had the right sign in 3, and was off by 0.45 eV (55%) on average. One reference was measured in supercritical CO₂, and one is our slope through two measured rates. No barrier of a metal precursor, or on a nitride, was checked. As a rough test of energies, one molecule's ligand exchanges in r²SCAN+rVV10 released this share of a whole cycle's measured heat, which includes the film's condensation: 72% for Al₂O₃. These checks, and any counts of repeated searches, are from calculations in our DFT code, another code. On our DFT code's structures for 81 cases, VASP's barriers and energies differed from that code's by a mean 0.016 eV in r²SCAN+rVV10 (1.4% of their mean size), by 0.009 eV or less in HSE06-D3(BJ) and RPBE (under 1%), and by 0.031 eV in rev-vdW-DF2 (3%). In the 38 quickest of 64 cases that were repeated whole, r²SCAN+rVV10's values differed by a median 0.013 eV (1%). But three of those searches ended with another path or site, and had values up to fourfold, or 1.5 eV, apart. RPBE has no dispersion term, so can put a state that dispersion binds, as it does a large adsorbed molecule, far too high. The methods' agreement is therefore also counted without it."}], "members": [{"member": "α-cristobalite SiO₂(101) with 4.9 single silanols per nm²", "r²SCAN+rVV10": 1.75, "HSE06-D3(BJ)": 1.7, "rev-vdW-DF2": 1.69, "RPBE": 1.22}, {"member": "β-Si₃N₄(0001) with 6.0 NH₂ and 6.0 NH per nm²", "note": "Its own record lists a doubt.", "r²SCAN+rVV10": 1.79, "HSE06-D3(BJ)": 1.64, "rev-vdW-DF2": 1.65, "RPBE": 2.28}], "agreement": {"margin": 0.03, "all methods but RPBE": {"on_each_member's_sign": {"agree": 2, "disagree": 0}, "on_each_pair's_order": {"agree": 0, "disagree": 1}}, "all methods": {"on_each_member's_sign": {"agree": 2, "disagree": 0}, "on_each_pair's_order": {"agree": 0, "disagree": 1}}, "HSE06-D3(BJ) against r²SCAN+rVV10": {"on_each_member's_sign": {"agree": 2, "disagree": 0}, "on_each_pair's_order": {"agree": 0, "disagree": 1}, "mean_difference": -0.1, "mean_absolute_difference_as_percent_of_the_mean_size": 5.6, "mean_absolute_difference_in_changes_between_members_as_percent_of_their_mean_size": 250.0}, "rev-vdW-DF2 against r²SCAN+rVV10": {"on_each_member's_sign": {"agree": 2, "disagree": 0}, "on_each_pair's_order": {"agree": 0, "disagree": 1}, "mean_difference": -0.1, "mean_absolute_difference_as_percent_of_the_mean_size": 5.6, "mean_absolute_difference_in_changes_between_members_as_percent_of_their_mean_size": 200.0}, "RPBE against r²SCAN+rVV10": {"on_each_member's_sign": {"agree": 2, "disagree": 0}, "on_each_pair's_order": {"agree": 1, "disagree": 0}, "mean_difference": -0.02, "mean_absolute_difference_as_percent_of_the_mean_size": 28.8, "mean_absolute_difference_in_changes_between_members_as_percent_of_their_mean_size": 2550.0}}}, {"quantity": "the saddle's energy from the gas, in eV", "methods_and_checks": [{"for": ["α-cristobalite SiO₂(101) with 4.9 single silanols per nm²"], "about": "Plane-wave PAW DFT on slabs in VASP 6.6.1, with no zero-point terms. A learned potential proposed the structures, r²SCAN+rVV10 converged them, and any other method is a single point on those. This sort of step missed our check against measurements. Against 4 measured apparent activation energies, of silanes with silica's OH and of water with Al–CH₃, with zero-point terms added, r²SCAN+rVV10 was off by 0.27 eV on average (31% of their mean size), and too low in 2. On the same structures the error was 0.26 eV (30%) in HSE06-D3(BJ), 0.28 eV (33%) in rev-vdW-DF2, 0.48 eV (56%) in RPBE. Of 5 differences over 0.3 eV between those cases, r²SCAN+rVV10 had the right sign in 3, and was off by 0.45 eV (55%) on average. One reference was measured in supercritical CO₂, and one is our slope through two measured rates. No barrier of a metal precursor, or on a nitride, was checked. As a rough test of energies, one molecule's ligand exchanges in r²SCAN+rVV10 released this share of a whole cycle's measured heat, which includes the film's condensation: 72% for Al₂O₃. These checks, and any counts of repeated searches, are from calculations in our DFT code, another code. On our DFT code's structures for 81 cases, VASP's barriers and energies differed from that code's by a mean 0.016 eV in r²SCAN+rVV10 (1.4% of their mean size), by 0.009 eV or less in HSE06-D3(BJ) and RPBE (under 1%), and by 0.031 eV in rev-vdW-DF2 (3%). In the 38 quickest of 64 cases that were repeated whole, r²SCAN+rVV10's values differed by a median 0.013 eV (1%). But three of those searches ended with another path or site, and had values up to fourfold, or 1.5 eV, apart. RPBE has no dispersion term, so can put a state that dispersion binds, as it does a large adsorbed molecule, far too high. The methods' agreement is therefore also counted without it. A value “on a cluster” is a hybrid's on the slab, corrected to the named method on a cluster that is cut from it, and so isn't independent of that hybrid's."}, {"for": ["β-Si₃N₄(0001) with 6.0 NH₂ and 6.0 NH per nm²"], "about": "Plane-wave PAW DFT on slabs in VASP 6.6.1, with no zero-point terms. A learned potential proposed the structures, r²SCAN+rVV10 converged them, and any other method is a single point on those. This sort of step missed our check against measurements. Against 4 measured apparent activation energies, of silanes with silica's OH and of water with Al–CH₃, with zero-point terms added, r²SCAN+rVV10 was off by 0.27 eV on average (31% of their mean size), and too low in 2. On the same structures the error was 0.26 eV (30%) in HSE06-D3(BJ), 0.28 eV (33%) in rev-vdW-DF2, 0.48 eV (56%) in RPBE. Of 5 differences over 0.3 eV between those cases, r²SCAN+rVV10 had the right sign in 3, and was off by 0.45 eV (55%) on average. One reference was measured in supercritical CO₂, and one is our slope through two measured rates. No barrier of a metal precursor, or on a nitride, was checked. As a rough test of energies, one molecule's ligand exchanges in r²SCAN+rVV10 released this share of a whole cycle's measured heat, which includes the film's condensation: 72% for Al₂O₃. These checks, and any counts of repeated searches, are from calculations in our DFT code, another code. On our DFT code's structures for 81 cases, VASP's barriers and energies differed from that code's by a mean 0.016 eV in r²SCAN+rVV10 (1.4% of their mean size), by 0.009 eV or less in HSE06-D3(BJ) and RPBE (under 1%), and by 0.031 eV in rev-vdW-DF2 (3%). In the 38 quickest of 64 cases that were repeated whole, r²SCAN+rVV10's values differed by a median 0.013 eV (1%). But three of those searches ended with another path or site, and had values up to fourfold, or 1.5 eV, apart. RPBE has no dispersion term, so can put a state that dispersion binds, as it does a large adsorbed molecule, far too high. The methods' agreement is therefore also counted without it."}], "members": [{"member": "α-cristobalite SiO₂(101) with 4.9 single silanols per nm²", "r²SCAN+rVV10": -1.2, "HSE06-D3(BJ)": -1.24, "rev-vdW-DF2": -1.09, "RPBE": 1.22}, {"member": "β-Si₃N₄(0001) with 6.0 NH₂ and 6.0 NH per nm²", "note": "Its own record lists a doubt.", "r²SCAN+rVV10": -0.46, "HSE06-D3(BJ)": -0.58, "rev-vdW-DF2": -0.26, "RPBE": 2.28}], "agreement": {"margin": 0.03, "all methods but RPBE": {"on_each_member's_sign": {"agree": 2, "disagree": 0}, "on_each_pair's_order": {"agree": 1, "disagree": 0}}, "all methods": {"on_each_member's_sign": {"agree": 0, "disagree": 2}, "on_each_pair's_order": {"agree": 1, "disagree": 0}}, "HSE06-D3(BJ) against r²SCAN+rVV10": {"on_each_member's_sign": {"agree": 2, "disagree": 0}, "on_each_pair's_order": {"agree": 1, "disagree": 0}, "mean_difference": -0.08, "mean_absolute_difference_as_percent_of_the_mean_size": 9.6, "mean_absolute_difference_in_changes_between_members_as_percent_of_their_mean_size": 10.8}, "rev-vdW-DF2 against r²SCAN+rVV10": {"on_each_member's_sign": {"agree": 2, "disagree": 0}, "on_each_pair's_order": {"agree": 1, "disagree": 0}, "mean_difference": 0.155, "mean_absolute_difference_as_percent_of_the_mean_size": 18.7, "mean_absolute_difference_in_changes_between_members_as_percent_of_their_mean_size": 12.2}, "RPBE against r²SCAN+rVV10": {"on_each_member's_sign": {"agree": 0, "disagree": 2}, "on_each_pair's_order": {"agree": 1, "disagree": 0}, "mean_difference": 2.58, "mean_absolute_difference_as_percent_of_the_mean_size": 310.8, "mean_absolute_difference_in_changes_between_members_as_percent_of_their_mean_size": 43.2}}}, {"quantity": "the adsorption energy, in eV", "methods_and_checks": [{"for": ["α-cristobalite SiO₂(101) with 4.9 single silanols per nm²"], "about": "Plane-wave PAW DFT on slabs in VASP 6.6.1, with no zero-point terms. A learned potential proposed the structures, r²SCAN+rVV10 converged them, and any other method is a single point on those. This sort of step missed our check against measurements. Against 4 measured apparent activation energies, of silanes with silica's OH and of water with Al–CH₃, with zero-point terms added, r²SCAN+rVV10 was off by 0.27 eV on average (31% of their mean size), and too low in 2. On the same structures the error was 0.26 eV (30%) in HSE06-D3(BJ), 0.28 eV (33%) in rev-vdW-DF2, 0.48 eV (56%) in RPBE. Of 5 differences over 0.3 eV between those cases, r²SCAN+rVV10 had the right sign in 3, and was off by 0.45 eV (55%) on average. One reference was measured in supercritical CO₂, and one is our slope through two measured rates. No barrier of a metal precursor, or on a nitride, was checked. As a rough test of energies, one molecule's ligand exchanges in r²SCAN+rVV10 released this share of a whole cycle's measured heat, which includes the film's condensation: 72% for Al₂O₃. These checks, and any counts of repeated searches, are from calculations in our DFT code, another code. On our DFT code's structures for 81 cases, VASP's barriers and energies differed from that code's by a mean 0.016 eV in r²SCAN+rVV10 (1.4% of their mean size), by 0.009 eV or less in HSE06-D3(BJ) and RPBE (under 1%), and by 0.031 eV in rev-vdW-DF2 (3%). In the 38 quickest of 64 cases that were repeated whole, r²SCAN+rVV10's values differed by a median 0.013 eV (1%). But three of those searches ended with another path or site, and had values up to fourfold, or 1.5 eV, apart. RPBE has no dispersion term, so can put a state that dispersion binds, as it does a large adsorbed molecule, far too high. The methods' agreement is therefore also counted without it. A value “on a cluster” is a hybrid's on the slab, corrected to the named method on a cluster that is cut from it, and so isn't independent of that hybrid's."}, {"for": ["β-Si₃N₄(0001) with 6.0 NH₂ and 6.0 NH per nm²"], "about": "Plane-wave PAW DFT on slabs in VASP 6.6.1, with no zero-point terms. A learned potential proposed the structures, r²SCAN+rVV10 converged them, and any other method is a single point on those. This sort of step missed our check against measurements. Against 4 measured apparent activation energies, of silanes with silica's OH and of water with Al–CH₃, with zero-point terms added, r²SCAN+rVV10 was off by 0.27 eV on average (31% of their mean size), and too low in 2. On the same structures the error was 0.26 eV (30%) in HSE06-D3(BJ), 0.28 eV (33%) in rev-vdW-DF2, 0.48 eV (56%) in RPBE. Of 5 differences over 0.3 eV between those cases, r²SCAN+rVV10 had the right sign in 3, and was off by 0.45 eV (55%) on average. One reference was measured in supercritical CO₂, and one is our slope through two measured rates. No barrier of a metal precursor, or on a nitride, was checked. As a rough test of energies, one molecule's ligand exchanges in r²SCAN+rVV10 released this share of a whole cycle's measured heat, which includes the film's condensation: 72% for Al₂O₃. These checks, and any counts of repeated searches, are from calculations in our DFT code, another code. On our DFT code's structures for 81 cases, VASP's barriers and energies differed from that code's by a mean 0.016 eV in r²SCAN+rVV10 (1.4% of their mean size), by 0.009 eV or less in HSE06-D3(BJ) and RPBE (under 1%), and by 0.031 eV in rev-vdW-DF2 (3%). In the 38 quickest of 64 cases that were repeated whole, r²SCAN+rVV10's values differed by a median 0.013 eV (1%). But three of those searches ended with another path or site, and had values up to fourfold, or 1.5 eV, apart. RPBE has no dispersion term, so can put a state that dispersion binds, as it does a large adsorbed molecule, far too high. The methods' agreement is therefore also counted without it."}], "members": [{"member": "α-cristobalite SiO₂(101) with 4.9 single silanols per nm²", "r²SCAN+rVV10": -1.68, "HSE06-D3(BJ)": -1.79, "rev-vdW-DF2": -1.54, "RPBE": 0.46}, {"member": "β-Si₃N₄(0001) with 6.0 NH₂ and 6.0 NH per nm²", "note": "Its own record lists a doubt.", "r²SCAN+rVV10": -1.34, "HSE06-D3(BJ)": -1.45, "rev-vdW-DF2": -1.18, "RPBE": 0.79}], "agreement": {"margin": 0.03, "all methods but RPBE": {"on_each_member's_sign": {"agree": 2, "disagree": 0}, "on_each_pair's_order": {"agree": 1, "disagree": 0}}, "all methods": {"on_each_member's_sign": {"agree": 0, "disagree": 2}, "on_each_pair's_order": {"agree": 1, "disagree": 0}}, "HSE06-D3(BJ) against r²SCAN+rVV10": {"on_each_member's_sign": {"agree": 2, "disagree": 0}, "on_each_pair's_order": {"agree": 1, "disagree": 0}, "mean_difference": -0.11, "mean_absolute_difference_as_percent_of_the_mean_size": 7.3, "mean_absolute_difference_in_changes_between_members_as_percent_of_their_mean_size": 0.0}, "rev-vdW-DF2 against r²SCAN+rVV10": {"on_each_member's_sign": {"agree": 2, "disagree": 0}, "on_each_pair's_order": {"agree": 1, "disagree": 0}, "mean_difference": 0.15, "mean_absolute_difference_as_percent_of_the_mean_size": 9.9, "mean_absolute_difference_in_changes_between_members_as_percent_of_their_mean_size": 5.9}, "RPBE against r²SCAN+rVV10": {"on_each_member's_sign": {"agree": 0, "disagree": 2}, "on_each_pair's_order": {"agree": 1, "disagree": 0}, "mean_difference": 2.13, "mean_absolute_difference_as_percent_of_the_mean_size": 141.4, "mean_absolute_difference_in_changes_between_members_as_percent_of_their_mean_size": 2.9}}}, {"quantity": "the reaction energy, in eV", "methods_and_checks": [{"for": ["α-cristobalite SiO₂(101) with 4.9 single silanols per nm²"], "about": "Plane-wave PAW DFT on slabs in VASP 6.6.1, with no zero-point terms. A learned potential proposed the structures, r²SCAN+rVV10 converged them, and any other method is a single point on those. This sort of step missed our check against measurements. Against 4 measured apparent activation energies, of silanes with silica's OH and of water with Al–CH₃, with zero-point terms added, r²SCAN+rVV10 was off by 0.27 eV on average (31% of their mean size), and too low in 2. On the same structures the error was 0.26 eV (30%) in HSE06-D3(BJ), 0.28 eV (33%) in rev-vdW-DF2, 0.48 eV (56%) in RPBE. Of 5 differences over 0.3 eV between those cases, r²SCAN+rVV10 had the right sign in 3, and was off by 0.45 eV (55%) on average. One reference was measured in supercritical CO₂, and one is our slope through two measured rates. No barrier of a metal precursor, or on a nitride, was checked. As a rough test of energies, one molecule's ligand exchanges in r²SCAN+rVV10 released this share of a whole cycle's measured heat, which includes the film's condensation: 72% for Al₂O₃. These checks, and any counts of repeated searches, are from calculations in our DFT code, another code. On our DFT code's structures for 81 cases, VASP's barriers and energies differed from that code's by a mean 0.016 eV in r²SCAN+rVV10 (1.4% of their mean size), by 0.009 eV or less in HSE06-D3(BJ) and RPBE (under 1%), and by 0.031 eV in rev-vdW-DF2 (3%). In the 38 quickest of 64 cases that were repeated whole, r²SCAN+rVV10's values differed by a median 0.013 eV (1%). But three of those searches ended with another path or site, and had values up to fourfold, or 1.5 eV, apart. RPBE has no dispersion term, so can put a state that dispersion binds, as it does a large adsorbed molecule, far too high. The methods' agreement is therefore also counted without it. A value “on a cluster” is a hybrid's on the slab, corrected to the named method on a cluster that is cut from it, and so isn't independent of that hybrid's."}, {"for": ["β-Si₃N₄(0001) with 6.0 NH₂ and 6.0 NH per nm²"], "about": "Plane-wave PAW DFT on slabs in VASP 6.6.1, with no zero-point terms. A learned potential proposed the structures, r²SCAN+rVV10 converged them, and any other method is a single point on those. This sort of step missed our check against measurements. Against 4 measured apparent activation energies, of silanes with silica's OH and of water with Al–CH₃, with zero-point terms added, r²SCAN+rVV10 was off by 0.27 eV on average (31% of their mean size), and too low in 2. On the same structures the error was 0.26 eV (30%) in HSE06-D3(BJ), 0.28 eV (33%) in rev-vdW-DF2, 0.48 eV (56%) in RPBE. Of 5 differences over 0.3 eV between those cases, r²SCAN+rVV10 had the right sign in 3, and was off by 0.45 eV (55%) on average. One reference was measured in supercritical CO₂, and one is our slope through two measured rates. No barrier of a metal precursor, or on a nitride, was checked. As a rough test of energies, one molecule's ligand exchanges in r²SCAN+rVV10 released this share of a whole cycle's measured heat, which includes the film's condensation: 72% for Al₂O₃. These checks, and any counts of repeated searches, are from calculations in our DFT code, another code. On our DFT code's structures for 81 cases, VASP's barriers and energies differed from that code's by a mean 0.016 eV in r²SCAN+rVV10 (1.4% of their mean size), by 0.009 eV or less in HSE06-D3(BJ) and RPBE (under 1%), and by 0.031 eV in rev-vdW-DF2 (3%). In the 38 quickest of 64 cases that were repeated whole, r²SCAN+rVV10's values differed by a median 0.013 eV (1%). But three of those searches ended with another path or site, and had values up to fourfold, or 1.5 eV, apart. RPBE has no dispersion term, so can put a state that dispersion binds, as it does a large adsorbed molecule, far too high. The methods' agreement is therefore also counted without it."}], "members": [{"member": "α-cristobalite SiO₂(101) with 4.9 single silanols per nm²", "note": "In RPBE another of its products lies lower.", "r²SCAN+rVV10": -0.03, "HSE06-D3(BJ)": -0.19, "rev-vdW-DF2": 0.07, "RPBE": 0.67}, {"member": "β-Si₃N₄(0001) with 6.0 NH₂ and 6.0 NH per nm²", "note": "Its own record lists a doubt.", "r²SCAN+rVV10": 0.06, "HSE06-D3(BJ)": -0.17, "rev-vdW-DF2": 0.11, "RPBE": 0.66}], "agreement": {"margin": 0.03, "all methods but RPBE": {"on_each_member's_sign": {"agree": 0, "disagree": 2}, "on_each_pair's_order": {"agree": 0, "disagree": 0, "too_close_to_tell": 1}}, "all methods": {"on_each_member's_sign": {"agree": 0, "disagree": 2}, "on_each_pair's_order": {"agree": 0, "disagree": 0, "too_close_to_tell": 1}}, "HSE06-D3(BJ) against r²SCAN+rVV10": {"on_each_member's_sign": {"agree": 0, "disagree": 1, "too_close_to_tell": 1}, "on_each_pair's_order": {"agree": 0, "disagree": 0, "too_close_to_tell": 1}, "mean_difference": -0.195, "mean_absolute_difference_as_percent_of_the_mean_size": 433.3, "mean_absolute_difference_in_changes_between_members_as_percent_of_their_mean_size": 77.8}, "rev-vdW-DF2 against r²SCAN+rVV10": {"on_each_member's_sign": {"agree": 1, "disagree": 0, "too_close_to_tell": 1}, "on_each_pair's_order": {"agree": 1, "disagree": 0}, "mean_difference": 0.075, "mean_absolute_difference_as_percent_of_the_mean_size": 166.7, "mean_absolute_difference_in_changes_between_members_as_percent_of_their_mean_size": 55.6}, "RPBE against r²SCAN+rVV10": {"on_each_member's_sign": {"agree": 1, "disagree": 0, "too_close_to_tell": 1}, "on_each_pair's_order": {"agree": 0, "disagree": 0, "too_close_to_tell": 1}, "mean_difference": 0.65, "mean_absolute_difference_as_percent_of_the_mean_size": 1444.4, "mean_absolute_difference_in_changes_between_members_as_percent_of_their_mean_size": 111.1}}}]}